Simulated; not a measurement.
{"subject": "A step of wet etching: the Si–Si bond of Si(OH)₃–SiH₃, attacked in water by two HF, with 3 further water molecules", "context": "The cluster is a free molecule that stands for one site of silicon, with no lattice to hold it. The etchant is met in concentrated HF. Clusters and etchants are crossed systematically, so this needn't be a workable etch, and one step's rate isn't a film's etch rate.", "cluster_smiles": "O[Si:1](O)(O)[SiH3:2]", "etchant_smiles": "[FH:3].F", "numbered_atoms": "1 is the centre, 2 leaves it, and 3 or an atom like it attacks. Protons on N, O, S and halogens are free to move, so the names are of the starting forms.", "total_charge": 0, "method": {"search": "A learned potential (OrbMol-v2), with a correction for the solvent that we fitted to DFT, searched at random for the complexes, intermediates and saddles, with protons passing directly or by way of the other molecules. It kept only paths on which the named etchant breaks the named bond, though a water may bind the centre too, and which leave the cluster's other bonds whole. So an attack by another of the molecules, on another bond or on a capping group may be faster. Most of that search ran on a quicker network that we taught to copy the potential, which then refined the lowest. All structures are closed shells, so no path by way of radicals, or of the solid's own electrons and holes, was searched.", "structures_and_vibrations": "B3LYP-D4 in PySCF, in a C-PCM continuum of water with SMD's radii (but at least 2 Å for metals), then converged the lowest candidates, followed each saddle downhill to both its ends by relaxations in short steps, and gave the vibrations, by differences of its forces. Its basis is def2-SVP on H to F, and def2-TZVP on heavier atoms without the main groups' f functions, with diffuse functions on N, chalcogens and halogens. Every structure, vibration and energy here is from DFT or beyond. ", "energies": "Final energies are single points by PySCF, in the def2-TZVPD basis with density fitting, in SMD's continuum of water at 25 °C, with SMD18's radii for Br and I and at least 2 Å for each metal. Elements past Kr have def2's scalar-relativistic core potentials, and there is no other relativity, no spin–orbit coupling and no counterpoise correction. The second continuum is C-PCM, with 1.2 times the van der Waals radii (1.32 Å for H, and at least 2.4 Å for metals) and no surface tensions. The values in a vacuum are on the same structures. There most ions with two or more negative charges don't bind their last electrons, which only the basis holds in. CCSD(T) is a composite estimate of its basis limit in a vacuum, with ωB97M-V's solvation energy added: Hartree–Fock in quadruple zeta, MP2's correlation extrapolated from triple and quadruple zeta (both by PySCF), and Psi4's DLPNO-CCSD(T) less its local MP2 in triple zeta, with its normal cut-offs, but for a tight one on pairs and looser ones on triples. The bases are jun-cc-pV(n+d)Z for H, B to F and Al to Cl, cc-pwCVnZ for the d block, and aug-cc-pwCVnZ less its highest diffuse shell for the heavier p block, with core potentials from Cu on. The d block's outer cores and the heavier p block's d shells are correlated, and other cores are frozen. On 14 small reactions of ours, the local approximation was 0.014 eV (0.6% of their mean size) from canonical CCSD(T) on average, and at most 0.04 eV (3%), and bound every complex a little too weakly.", "charges_and_bond_orders": "Charges, Wiberg's bond orders (both in intrinsic atomic orbitals) and frontier levels are ωB97M-V's in SMD. Atoms are numbered by their lines in that point's own structure, and angles are in degrees.", "free_energies": "A free energy adds to each method's energy the zero-point and thermal terms of a rigid rotor and harmonic oscillator, with Grimme's free-rotor entropy for soft modes, at 1 mol/L. Each state is the lowest arrangement that was found for it, with no symmetry number or entropy of conformers, so values are for one bond. Changes of conformer and of hydrogen bonds, the moves of protons away from an intermediate's centre or within the reactants' and products' complexes, and a metal's uptake of water are all taken to be fast.", "barriers_and_rates": "The barrier is the largest rise in free energy along the path, from the separate reactants, their complex, or any intermediate that is reached before that rise's top. B3LYP-D4, with estimated thermal terms, judges which minima off the path are so reached. But where such a minimum seemed deep enough to raise the barrier, and its way in lay within about 30 kJ/mol of that top, ωB97M-V at 25 °C settles it for all methods. Every method's barrier is along the path that is lowest by ωB97M-V, which needn't be its own lowest. Rates are Eyring's, with no tunnelling or recrossing. The continuum is that of pure water at 25 °C at every temperature, which is a rough stand-in for a hot or concentrated bath, and its own entropy is counted in the energy. Bringing molecules together costs a gas's entropy here, so a barrier from the separate reactants probably grows too fast with temperature, by roughly 15 kJ/mol in 100 K, and these rates give no reliable activation energy."}, "known_errors": "These calculations missed their check against measurements, in every method. On 31 measured rates of molecules in water, ωB97M-V's barriers are 13 kJ/mol (17%) off on average, which is over a hundredfold in rate. It orders 49 of 53 clearly different pairs of molecules' rates rightly, but its differences are about as far off as the measured ones are large. Against 19 etch rates of Si, Ge and their compounds, each taken as one site's barrier, it's 27 kJ/mol (30%) off, and orders only 16 of 21 clear pairs rightly, so it doesn't predict selectivities. Its 22 activation energies are 30 kJ/mol (51%) too low on average. No molecule tested an oxidation, fluoride's attack on Si, or any bond of Si or Ge but Si–O, and nothing tested HfO₂, ZrO₂, a low-k film or any III–V compound but AlN. For Si–Si and Si–H bonds, ωB97M-V's barriers are 4 kJ/mol (5%) off on average against five etch rates of silicon, in baths with no oxidant. In our own tests, three new searches in place of the one, with an earlier and less thorough way of following them up, moved 102 barriers by 4 kJ/mol (6%) on average, 13 of them by over 10, and by at most 26. Converging and vibrating the structures again in a triple-zeta basis on every atom moved 21 smaller cases' barriers by 1.2 kJ/mol (1.4%) on average, and by at most 4. The forces leave out the grid's response. Adding it, on a finer grid, moved 34 structures' free energies by 0.3 kJ/mol on average (0.4% of a typical barrier), and by at most 3.", "separate_reactants": {"about": "The zero of every level is the cluster alone at 1 mol/L, and the etchant together with its waters at 1 mol/L, each in the continuum. That leaves out the coming together of HF and HF from a dilute bath, whose free energy is +4 kJ/mol by ωB97M-V at 1 mol/L, from three waters round each.", "cluster": {"centre": "Si2", "centre's_charge": 1.56, "centre's_neighbours": [{"atoms": "Si2–Si5", "group": "SiH₃, which leaves", "length_ang": 2.341, "bond_order": 0.9, "charge": 0.3}, {"atoms": "Si2–O1", "group": "OH", "length_ang": 1.649, "bond_order": 0.74, "charge": -0.91, "hydrogen_bonds_accepted": 0, "angle_from_the_leaving_atom": 114}, {"atoms": "Si2–O3", "group": "OH", "length_ang": 1.648, "bond_order": 0.76, "charge": -0.91, "hydrogen_bonds_accepted": 0, "angle_from_the_leaving_atom": 105}, {"atoms": "Si2–O4", "group": "OH", "length_ang": 1.649, "bond_order": 0.74, "charge": -0.91, "hydrogen_bonds_accepted": 0, "angle_from_the_leaving_atom": 114}], "highest_filled_eV": -10.131, "lowest_empty_eV": 0.69}, "etchant_with_its_waters": {"molecules": "2 HF + 3 H₂O", "highest_filled_eV": -11.835}}, "mechanism": "associative: the centre takes a new group, and the bond breaks afterwards", "lowest_path_found": [{"point": "the reactants' complex", "molecules": "Si₂H₆O₃ + HF₂⁻ + H₃O⁺ + 2 H₂O", "free_energy_at_25_C_kJ_per_mol": {"ωB97M-V": 24.3, "PBE0-D3(BJ)": 18.7, "r²SCAN-D4": 13.5, "LC-ωPBE-D3(BJ)": 25.1, "CCSD(T)": 31.5, "ωB97M-V in C-PCM": 30.4}, "energy_without_thermal_terms_by_ωB97M-V_kJ_per_mol": -40.8, "centre": "Si2", "centre's_charge": 1.52, "centre's_neighbours": [{"atoms": "Si2–Si5", "group": "SiH₃, which leaves", "length_ang": 2.338, "bond_order": 0.93, "charge": 0.33}, {"atoms": "Si2–O1", "group": "OH", "length_ang": 1.641, "bond_order": 0.79, "charge": -0.92, "hydrogen_bonds_accepted": 0, "angle_from_the_leaving_atom": 109}, {"atoms": "Si2–O3", "group": "OH", "length_ang": 1.678, "bond_order": 0.67, "charge": -0.87, "hydrogen_bonds_accepted": 1, "angle_from_the_leaving_atom": 111}, {"atoms": "Si2–O4", "group": "OH", "length_ang": 1.636, "bond_order": 0.79, "charge": -0.92, "hydrogen_bonds_accepted": 0, "angle_from_the_leaving_atom": 111}]}, {"point": "saddle 1", "what": "Between the two ends of its descents, Si2–F7 forms.", "unstable_mode_per_cm": "129i", "that_mode_mostly_changes": ["Si2–F7"], "free_energy_at_25_C_kJ_per_mol": {"ωB97M-V": 58.6, "PBE0-D3(BJ)": 62.4, "r²SCAN-D4": 53.4, "LC-ωPBE-D3(BJ)": 63.8, "CCSD(T)": 69.0, "ωB97M-V in C-PCM": 65.7}, "energy_without_thermal_terms_by_ωB97M-V_kJ_per_mol": -11.4, "centre": "Si2", "centre's_charge": 1.51, "centre's_neighbours": [{"atoms": "Si2–Si5", "group": "SiH₃, which leaves", "length_ang": 2.333, "bond_order": 0.91, "charge": 0.34}, {"atoms": "Si2–O1", "group": "OH", "length_ang": 1.659, "bond_order": 0.74, "charge": -0.91, "hydrogen_bonds_accepted": 0, "angle_from_the_leaving_atom": 119}, {"atoms": "Si2–O3", "group": "OH", "length_ang": 1.704, "bond_order": 0.65, "charge": -0.9, "hydrogen_bonds_accepted": 1, "angle_from_the_leaving_atom": 106}, {"atoms": "Si2–O4", "group": "OH", "length_ang": 1.686, "bond_order": 0.67, "charge": -0.86, "hydrogen_bonds_accepted": 1, "angle_from_the_leaving_atom": 117}, {"atoms": "Si2–F7", "group": "F", "length_ang": 2.204, "bond_order": 0.2, "charge": -0.62, "hydrogen_bonds_accepted": 1, "angle_from_the_leaving_atom": 78}]}, {"point": "intermediate 1", "what": "an adduct", "molecules": "Si₂H₆O₃F⁻ + HF + H₃O⁺ + 2 H₂O", "free_energy_at_25_C_kJ_per_mol": {"ωB97M-V": 33.8, "PBE0-D3(BJ)": 34.3, "r²SCAN-D4": 24.9, "LC-ωPBE-D3(BJ)": 36.4, "CCSD(T)": 42.1, "ωB97M-V in C-PCM": 35.6}, "energy_without_thermal_terms_by_ωB97M-V_kJ_per_mol": -36.8, "centre": "Si2", "centre's_charge": 1.56, "centre's_neighbours": [{"atoms": "Si2–Si5", "group": "SiH₃, which leaves", "length_ang": 2.348, "bond_order": 0.89, "charge": 0.28}, {"atoms": "Si2–O1", "group": "OH", "length_ang": 1.69, "bond_order": 0.69, "charge": -0.88, "hydrogen_bonds_accepted": 1, "angle_from_the_leaving_atom": 121}, {"atoms": "Si2–O3", "group": "OH", "length_ang": 1.832, "bond_order": 0.45, "charge": -0.81, "hydrogen_bonds_accepted": 1, "angle_from_the_leaving_atom": 91}, {"atoms": "Si2–O4", "group": "OH", "length_ang": 1.7, "bond_order": 0.66, "charge": -0.85, "hydrogen_bonds_accepted": 1, "angle_from_the_leaving_atom": 121}, {"atoms": "Si2–F6", "group": "F", "length_ang": 1.733, "bond_order": 0.48, "charge": -0.66, "hydrogen_bonds_accepted": 0, "angle_from_the_leaving_atom": 93}]}, {"point": "saddle 2", "what": "Between the two ends of its descents, Si2–Si5 breaks and H11 moves from O1 to Si5.", "unstable_mode_per_cm": "76i", "that_mode_mostly_changes": ["Si5–H11", "Si2–Si5"], "free_energy_at_25_C_kJ_per_mol": {"ωB97M-V": 78.6, "PBE0-D3(BJ)": 81.7, "r²SCAN-D4": 75.3, "LC-ωPBE-D3(BJ)": 100.0, "CCSD(T)": 88.3, "ωB97M-V in C-PCM": 90.0}, "energy_without_thermal_terms_by_ωB97M-V_kJ_per_mol": 26.7, "centre": "Si2", "centre's_charge": 1.99, "centre's_neighbours": [{"atoms": "Si2–Si5", "group": "SiH₃, which leaves", "length_ang": 3.536, "bond_order": 0.09, "charge": -0.31}, {"atoms": "Si2–O1", "group": "OH", "length_ang": 1.619, "bond_order": 0.79, "charge": -0.92, "hydrogen_bonds_accepted": 0, "angle_from_the_leaving_atom": 70}, {"atoms": "Si2–O3", "group": "OH", "length_ang": 1.639, "bond_order": 0.72, "charge": -0.87, "hydrogen_bonds_accepted": 1, "angle_from_the_leaving_atom": 80}, {"atoms": "Si2–O4", "group": "OH", "length_ang": 1.645, "bond_order": 0.71, "charge": -0.86, "hydrogen_bonds_accepted": 1, "angle_from_the_leaving_atom": 80}, {"atoms": "Si2–F6", "group": "F", "length_ang": 1.607, "bond_order": 0.62, "charge": -0.57, "hydrogen_bonds_accepted": 1, "angle_from_the_leaving_atom": 176}], "other_changing_bonds": [{"atoms": "Si5–H11", "length_ang": 2.466, "bond_order": 0.11}]}, {"point": "the products' complex", "molecules": "SiH₃O₃F + SiH₄ + HF + 3 H₂O", "free_energy_at_25_C_kJ_per_mol": {"ωB97M-V": -112.1, "PBE0-D3(BJ)": -91.9, "r²SCAN-D4": -107.4, "LC-ωPBE-D3(BJ)": -95.3, "CCSD(T)": -110.3, "ωB97M-V in C-PCM": -113.2}, "energy_without_thermal_terms_by_ωB97M-V_kJ_per_mol": -165.3, "centre": "Si2", "centre's_charge": 2.0, "centre's_neighbours": [{"atoms": "Si2–Si5", "group": "SiH₄, which leaves", "length_ang": 4.162, "bond_order": 0, "charge": 0.57}, {"atoms": "Si2–O1", "group": "OH", "length_ang": 1.639, "bond_order": 0.73, "charge": -0.89, "hydrogen_bonds_accepted": 1}, {"atoms": "Si2–O3", "group": "OH", "length_ang": 1.611, "bond_order": 0.8, "charge": -0.93, "hydrogen_bonds_accepted": 0}, {"atoms": "Si2–O4", "group": "OH", "length_ang": 1.619, "bond_order": 0.79, "charge": -0.93, "hydrogen_bonds_accepted": 0}, {"atoms": "Si2–F7", "group": "F", "length_ang": 1.606, "bond_order": 0.62, "charge": -0.59, "hydrogen_bonds_accepted": 0}]}], "barrier": {"at_25_C_kJ_per_mol": {"ωB97M-V": 78.6, "PBE0-D3(BJ)": 81.7, "r²SCAN-D4": 75.3, "LC-ωPBE-D3(BJ)": 100.0, "CCSD(T)": 88.3, "ωB97M-V in C-PCM": 90.0}, "range_over_the_methods_kJ_per_mol": 24.7, "that_range_as_percent_of_ωB97M-V's_barrier": 31, "by_ωB97M-V_it_runs": "from the separate reactants to saddle 2", "its_parts_by_ωB97M-V_kJ_per_mol": {"energy_in_a_vacuum": 71.9, "the_continuum": -45.2, "zero_point_energy": 3.4, "thermal_enthalpy": 1.3, "minus_T_times_entropy": 47.2}, "the_same_rise_by_the_structures'_B3LYP-D4_kJ_per_mol": 97.0}, "rates": [{"celsius": 25, "barrier_by_ωB97M-V_kJ_per_mol": 78.6, "log10_of_the_rate_per_second_with_1_mol_per_L_of_etchant_with_its_parts_together": {"ωB97M-V": -1.0, "PBE0-D3(BJ)": -1.5, "r²SCAN-D4": -0.4, "LC-ωPBE-D3(BJ)": -4.7, "CCSD(T)": -2.7, "ωB97M-V in C-PCM": -3.0}}, {"celsius": 80, "barrier_by_ωB97M-V_kJ_per_mol": 88.2, "log10_of_the_rate_per_second_with_1_mol_per_L_of_etchant_with_its_parts_together": {"ωB97M-V": -0.2, "PBE0-D3(BJ)": -0.6, "r²SCAN-D4": 0.3, "LC-ωPBE-D3(BJ)": -3.4, "CCSD(T)": -1.6, "ωB97M-V in C-PCM": -1.9}}], "other_minima": [{"point": "intermediate 2", "what": "an adduct", "molecules": "Si₂H₇O₃F + HF + 3 H₂O", "free_energy_at_25_C_kJ_per_mol": {"ωB97M-V": 16.7, "PBE0-D3(BJ)": 22.0, "r²SCAN-D4": 16.2, "LC-ωPBE-D3(BJ)": 21.6, "CCSD(T)": 21.4, "ωB97M-V in C-PCM": 19.5}, "energy_without_thermal_terms_by_ωB97M-V_kJ_per_mol": -52.7, "centre": "Si2", "centre's_charge": 1.56, "centre's_neighbours": [{"atoms": "Si2–Si5", "group": "SiH₃, which leaves", "length_ang": 2.347, "bond_order": 0.89, "charge": 0.28}, {"atoms": "Si2–O1", "group": "OH₂", "length_ang": 1.924, "bond_order": 0.38, "charge": -0.72, "hydrogen_bonds_accepted": 0, "angle_from_the_leaving_atom": 91}, {"atoms": "Si2–O3", "group": "OH", "length_ang": 1.669, "bond_order": 0.72, "charge": -0.92, "hydrogen_bonds_accepted": 0, "angle_from_the_leaving_atom": 122}, {"atoms": "Si2–O4", "group": "OH", "length_ang": 1.685, "bond_order": 0.68, "charge": -0.87, "hydrogen_bonds_accepted": 1, "angle_from_the_leaving_atom": 120}, {"atoms": "Si2–F6", "group": "F", "length_ang": 1.722, "bond_order": 0.49, "charge": -0.65, "hydrogen_bonds_accepted": 0, "angle_from_the_leaving_atom": 91}]}], "net_reaction": {"about": "That bond's reaction with the neutral reagent, between separate molecules in the continuum with no explicit water, each at 1 mol/L but for water, which is pure. Against eight measured equilibria, ωB97M-V's net reactions are 28 kJ/mol (109%) too favourable for the four in which HF replaces a borate's OH, and 6 (47%) off on average for the rest. Against the NBS tables (Wagman et al., J. Phys. Chem. Ref. Data 11, Suppl. 2, 1982), ωB97M-V in SMD hydrates a lone HF 14 kJ/mol (43%) too weakly, and a water 4 kJ/mol (16%) too strongly, which by itself makes the side with HF too high.", "smiles": "F + O[Si](O)(O)[SiH3] >> O[Si](O)(O)F + [SiH4]", "free_energy_at_25_C_kJ_per_mol": {"ωB97M-V": -163.8, "PBE0-D3(BJ)": -142.8, "r²SCAN-D4": -160.7, "LC-ωPBE-D3(BJ)": -148.9, "CCSD(T)": -160.9, "ωB97M-V in C-PCM": -165.5}, "energy_without_thermal_terms_by_ωB97M-V_kJ_per_mol": -155.5}, "other_saddles_or_held_points": {"about": "These are the structures' own B3LYP-D4 energies, with no thermal terms, above the reactants' complex. None is on the paths above.", "list": [{"between": ["the reactants' complex", "intermediate 2"], "is_a_saddle": true, "energy_kJ_per_mol": 51.1, "changing_bonds_ang": ["Si–F 2.40", "O–H 1.06", "O–H 1.43"]}, {"between": ["the products' complex", "an intermediate with the bond broken and a new group on the centre"], "is_a_saddle": true, "energy_kJ_per_mol": 77.2, "changing_bonds_ang": ["O–H 1.16", "Si–H 1.91", "O–H 1.04", "O–H 1.50"]}, {"between": ["the products' complex", "intermediate 2"], "is_a_saddle": true, "energy_kJ_per_mol": 101.0, "changing_bonds_ang": ["Si–Si 3.16", "Si–H 2.63"]}, {"between": ["intermediate 1", "an intermediate with the bond broken and a new group on the centre"], "is_a_saddle": true, "energy_kJ_per_mol": 103.9, "changing_bonds_ang": ["Si–Si 3.16"]}]}, "starts_in_the_search": 7791, "series": ["Si–SiH₃, with OH or SiH₃ on the centre, in which what changes is the number of SiH₃ groups on the centre", "Si–SiH₃, with H or OH on the centre, in which what changes is the number of OH groups on the centre", "Si–SiH₃, with OH or F on the centre, in which what changes is the number of F groups on the centre", "M(OH)₃–M′H₃, in which what changes is the elements M and M′", "Si(OH)₃ bound to a larger piece of Si or SiGe, in which what changes is the group that leaves", "Si(OH)₃ bound to a substituted Si, in which what changes is the group that leaves", "Si(OH)₃ bound to a dopant, in which what changes is the group that leaves", "Si(OH)₃–SiH₃ with each etchant"], "structures_ang": {"the separate cluster": ["O -1.732 -1.015 0.006", "Si -0.203 -0.495 -0.323", "O 0.936 -1.598 0.124", "O -0.298 -0.325 -1.960", "Si 0.374 1.481 0.791", "H -1.951 -1.254 0.920", "H 0.886 -2.505 -0.220", "H 0.492 -0.037 -2.441", "H 0.319 1.281 2.263", "H -0.574 2.564 0.421", "H 1.750 1.904 0.418"], "the reactants' complex": ["O -0.040 -2.028 -0.445", "Si -1.116 -1.125 0.402", "O -1.605 0.192 -0.517", "O -0.457 -0.464 1.745", "Si -2.949 -2.465 0.960", "F 2.153 0.159 1.496", "F 2.406 -0.867 -0.532", "O 1.844 0.994 -2.379", "O 1.361 2.696 1.094", "O 0.049 2.185 -1.025", "H 0.874 -1.682 -0.576", "H -2.078 0.014 -1.346", "H 0.499 -0.224 1.751", "H -3.914 -1.686 1.779", "H -2.503 -3.651 1.736", "H -3.635 -2.927 -0.275", "H 0.758 1.726 -1.627", "H 2.323 -0.347 0.482", "H 1.501 0.565 -3.179", "H 2.103 0.259 -1.773", "H 1.706 1.803 1.335", "H 0.810 2.973 1.844", "H -0.625 1.469 -0.804", "H 0.536 2.431 -0.145"], "saddle 1": ["O 0.756 -1.185 -0.682", "Si -0.619 -1.004 0.230", "O 0.127 -1.179 1.751", "O -1.142 0.587 0.424", "Si -2.276 -2.642 0.117", "F -0.199 0.731 -3.114", "F -1.477 -0.662 -1.771", "O 0.879 2.236 0.642", "O 2.197 0.615 2.122", "O 1.707 2.110 -1.761", "H 1.560 -1.350 -0.167", "H -0.454 -1.173 2.527", "H 1.019 1.622 -2.273", "H -1.985 -3.599 -0.982", "H -2.363 -3.424 1.383", "H -3.610 -2.033 -0.126", "H -0.771 0.092 -2.514", "H -1.710 0.894 -0.303", "H 1.498 1.681 1.250", "H 0.028 1.689 0.593", "H 1.507 -0.096 2.114", "H 2.286 0.885 3.049", "H 1.783 2.978 -2.188", "H 1.259 2.223 -0.323"], "intermediate 1": ["O -0.857 1.592 1.215", "Si -0.939 1.118 -0.405", "O 0.807 0.585 -0.253", "O -1.277 -0.516 -0.728", "Si -0.369 2.590 -2.144", "F -2.625 1.510 -0.490", "F 2.018 -0.902 -1.608", "O -0.364 -2.230 0.992", "O 1.824 -3.032 -0.046", "O 0.038 -0.474 2.819", "H -1.670 2.003 1.544", "H 1.436 -0.185 -0.992", "H 2.010 -2.279 -0.663", "H -1.484 3.440 -2.645", "H 0.725 3.504 -1.706", "H 0.161 1.821 -3.306", "H -0.284 0.331 2.341", "H -2.207 -0.684 -0.941", "H -0.744 -1.616 0.273", "H 0.540 -2.579 0.630", "H 1.406 1.225 0.157", "H 2.570 -3.053 0.574", "H -0.178 -1.606 1.789", "H -0.537 -0.565 3.595"], "saddle 2": ["O -0.492 1.973 2.182", "Si -0.237 0.742 1.162", "O 1.324 0.282 0.973", "O -1.061 0.823 -0.259", "Si 1.151 3.710 -0.168", "F -0.894 -0.555 1.848", "F 0.619 -2.421 -2.057", "O -2.568 -2.615 0.534", "O 2.044 -2.076 -0.191", "O -1.665 -1.417 -1.514", "H -0.083 2.778 1.754", "H 1.804 -1.229 0.265", "H 1.255 -2.273 -1.211", "H 1.309 5.185 0.167", "H 2.605 3.419 -0.519", "H 0.630 3.874 -1.591", "H -2.046 -1.967 -0.718", "H -0.916 1.616 -0.805", "H -2.102 -2.164 1.260", "H -2.312 -3.549 0.607", "H 1.948 0.983 0.711", "H 1.924 -2.780 0.467", "H -0.779 -1.828 -1.766", "H -1.459 -0.510 -1.129"], "the products' complex": ["O 0.584 -0.284 -1.847", "Si 1.232 -1.293 -0.729", "O 1.128 -0.588 0.716", "O 0.647 -2.799 -0.845", "Si 2.481 2.534 0.328", "F -1.975 -3.075 -0.490", "F 2.802 -1.473 -1.017", "O -1.416 1.564 -1.142", "O -2.803 -1.673 1.262", "O -1.236 0.494 1.315", "H 0.419 -0.618 -2.743", "H 0.275 -0.166 1.009", "H -0.322 -2.942 -0.721", "H 2.745 2.024 1.695", "H 3.117 3.868 0.181", "H 3.060 1.612 -0.677", "H -1.309 1.126 2.046", "H -2.743 -2.121 2.122", "H -1.059 2.465 -1.188", "H 1.022 2.667 0.111", "H -0.695 0.991 -1.482", "H -2.241 -0.851 1.339", "H -2.330 -2.471 0.282", "H -1.384 1.008 0.474"], "intermediate 2": ["O 0.006 0.846 0.510", "Si -1.048 0.770 -1.098", "O -2.197 1.567 -0.186", "O -0.997 -0.909 -0.972", "Si 0.617 1.925 -2.282", "F -2.038 0.716 -2.506", "F -0.233 -2.627 2.603", "O 2.464 -0.297 0.522", "O 0.713 -2.422 0.427", "O -1.087 -0.048 2.719", "H 0.922 0.462 0.492", "H 0.050 -1.910 -0.114", "H 0.196 -2.552 1.641", "H 1.894 2.108 -1.540", "H 0.931 1.219 -3.555", "H 0.112 3.280 -2.643", "H -0.855 -1.003 2.762", "H -1.454 -1.372 -1.691", "H 3.031 -0.096 -0.240", "H 3.003 -0.098 1.305", "H -3.016 1.751 -0.670", "H 1.476 -1.802 0.493", "H -2.055 -0.022 2.666", "H -0.435 0.511 1.358"]}, "run_times": ["search by a learned potential (OrbMol-v2) plus a model of solvation (24 atoms): 849 s on 32 vCPUs (AMD EPYC).", "convergence of saddles, with the descents to their ends, by B3LYP-D4 in C-PCM water, in PySCF, 6 runs (24 atoms): 415 to 821 s each on 8 vCPUs (AMD EPYC, Intel Xeon).", "relaxation of the lowest candidates by B3LYP-D4 in C-PCM water, in PySCF, 4 runs (24 atoms): 279 to 342 s each on 8 vCPUs (AMD EPYC, Intel Xeon).", "vibrations by B3LYP-D4 in C-PCM water, in PySCF, 6 runs (24 atoms): 474 to 718 s each on 16 vCPUs (AMD EPYC, Intel Xeon).", "search by a learned potential (OrbMol-v2) plus a model of solvation, 2 runs (11 to 13 atoms): 36 to 159 s each on 16 vCPUs (AMD EPYC).", "relaxation of the lowest candidates by B3LYP-D4 in C-PCM water, in PySCF, 5 runs (2 to 13 atoms): 12 to 132 s each on 4 vCPUs (AMD EPYC).", "vibrations by B3LYP-D4 in C-PCM water, in PySCF, 5 runs (2 to 13 atoms): 7 to 175 s each on 4 vCPUs (AMD EPYC).", "search by a learned potential (OrbMol-v2) plus a model of solvation, 3 runs (2 to 8 atoms): 11 to 142 s each on 4 vCPUs (AMD EPYC).", "def2-TZVPD single points in PySCF, in four functionals in SMD water, and in ωB97M-V also in C-PCM and a vacuum, 11 runs (2 to 24 atoms): 11 to 967 s each on 4 vCPUs (AMD EPYC, Intel Xeon)."]}